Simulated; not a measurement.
{"formula": "Sr4MgFe3O12", "space_group": "Im-3m", "property": "electric field gradients and quadrupole couplings", "method": {"name": "r²SCAN+U (U = 2.5 eV on Fe)", "program": "dft", "known_error": "In our tests on 74 crystals, none a known magnet or with a U, 83 quadrupole couplings lay typically 10% from the measured ones, but small ones can be far off, and in four salts with nearly degenerate d orbitals Fe's Mössbauer splittings were mostly 1.6 to 3 times too large."}, "notes": ["The gradients are for atoms at rest. Vzz is the tensor's principal value of largest size. A coupling is the size of eQVzz/h, for the isotope's tabulated quadrupole moment Q (Stone, IAEA, INDC(NDS)-0833, 2021). A site's number counts its element's sites in the structure's order.", "The gradients are those of the magnetic state, whose order, uneven filling of the orbitals or slight distortion can give a site a gradient or an asymmetry that the structure's symmetry forbids. Where it makes a site's atoms differ, the largest is given. An NQR line leaves out the hyperfine field of that order, which would split it.", "The remaining notes are on the crystal's structure and ground state.", "r²SCAN+U can choose the wrong magnetic order, or give one to a crystal that really has none."], "caution": "Some of these results are doubtful; see the notes after them.", "values": {"sites": {"Sr": {"Vzz_1e21_V_per_m2": 0.09, "asymmetry": 0.0, "isotope": "87Sr", "quadrupole_coupling_size_MHz": 0.684, "highest_NQR_line_MHz": 0.114}, "Mg": {"Vzz_1e21_V_per_m2": 0.0}, "Fe": {"Vzz_1e21_V_per_m2": -6.76, "asymmetry": 0.0}, "O1": {"Vzz_1e21_V_per_m2": 14.4, "asymmetry": 0.0, "Vzz_axis": "along ⟨100⟩ (towards a neighbouring Fe)", "isotope": "17O", "quadrupole_coupling_size_MHz": 8.91, "highest_NQR_line_MHz": 2.67}, "O2": {"Vzz_1e21_V_per_m2": 7.63, "asymmetry": 0.0, "Vzz_axis": "along ⟨100⟩ (towards a neighbouring Fe)", "isotope": "17O", "quadrupole_coupling_size_MHz": 4.72, "highest_NQR_line_MHz": 1.42}}}, "structure": {"cell": {"a": 7.712}, "sites": [["Sr", "8c", 0.25, 0.25, 0.25], ["Mg", "2a", 0, 0, 0], ["Fe", "6b", 0, 0.5, 0.5], ["O", "12d", 0.25, 0, 0.5], ["O", "12e", 0.2645, 0, 0]], "relaxed_in": "r²SCAN+U (U = 2.5 eV on Fe)", "starting_structure": "a calculated one from the Alexandria database"}, "ground_state": {"method": "r²SCAN+U", "program": "dft", "energy_above_hull_meV_per_atom": 25, "magnetic_order": "ferromagnetic"}, "notes_on_the_results": {"notes": ["By Löwdin's projections, O1's p orbital along the axis of Vzz holds 1.44 electrons, and the two across it 1.75 each on average; O2's p orbital along the axis of Vzz holds 1.56 electrons, and the two across it 1.72 each on average. These counts move charge from anions to cations, so they compare only between sites with like neighbours, and to about 0.03 electron. In our tests such counts followed large changes of a gradient, but not always those of about 10%.", "At Sr and Fe, a coarser mesh of k-points may change the gradient by up to a quarter, or by 0.04 × 10²¹ V/m² where it is small.", "The remaining notes are on the crystal's structure and ground state.", "The electrons with a U may settle in several states, and this is the lowest that a search found in this cell.", "The crystal comes out as a metal with its U, which suits insulators: a U favours moments, and an order of charges or orbitals that would open a gap can be missed."]}, "run_times": {"this_property": ["r²SCAN+U single point with electric field gradients, 2 runs (20 atoms, spin-polarised): 19 s (8×8×8 k-mesh) and 27 s (10×10×10 k-mesh) on 16 vCPUs (AMD EPYC).", "r²SCAN+U single point (20 atoms, 8×8×8 k-mesh, spin-polarised): 21 s on 16 vCPUs (AMD EPYC).", "Together these used 18 vCPU-minutes."]}}